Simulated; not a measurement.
{"formula": "PbGa2Cl6", "space_group": "C2/c", "property": "electric field gradients and quadrupole couplings", "method": {"name": "r²SCAN+rVV10", "program": "dft", "known_error": "In our tests on 74 crystals, 83 quadrupole couplings of various elements lay typically 10% from the measured ones, and within 25% four times in five, though small ones can be far off."}, "notes": ["The gradients are for atoms at rest. Vzz is the tensor's principal value of largest size. A coupling is the size of eQVzz/h, for the isotope's tabulated quadrupole moment Q (Stone, IAEA, INDC(NDS)-0833, 2021). A site's number counts its element's sites in the structure's order.", "Spin–orbit coupling is left out, which can move the gradients at and beside Pb. In our tests it moved some heavy elements' by next to nothing, and Bi's in Bi₂Se₃ by over half.", "We haven't compared a gradient at Pb with measurement, so the known error doesn't cover it.", "The remaining notes are on the crystal's structure and ground state.", "Without spin–orbit coupling, the gap in r²SCAN+rVV10 of a halide of Tl or Pb is typically about 10% too narrow."], "caution": "Some of these results are doubtful; see the notes after them.", "values": {"sites": {"Pb": {"Vzz_1e21_V_per_m2": -11.9, "asymmetry": 0.87}, "Ga": {"Vzz_1e21_V_per_m2": -12.1, "asymmetry": 0.4, "isotope": "69Ga", "quadrupole_coupling_size_MHz": 49.9, "highest_NQR_line_MHz": 25.6}, "Cl1": {"Vzz_1e21_V_per_m2": -7.73, "asymmetry": 0.84, "Vzz_axis": "at 87° to its shortest bond (to Pb)", "isotope": "35Cl", "quadrupole_coupling_size_MHz": 15.3, "highest_NQR_line_MHz": 8.48}, "Cl2": {"Vzz_1e21_V_per_m2": -15.4, "asymmetry": 0.63, "Vzz_axis": "at 89° to its shortest bond (to Ga)", "isotope": "35Cl", "quadrupole_coupling_size_MHz": 30.4, "highest_NQR_line_MHz": 16.2}, "Cl3": {"Vzz_1e21_V_per_m2": 17.3, "asymmetry": 0.11, "Vzz_axis": "towards a neighbouring Ga", "isotope": "35Cl", "quadrupole_coupling_size_MHz": 34.1, "highest_NQR_line_MHz": 17.1}}}, "structure": {"cell": {"a": 13.679, "b": 12.009, "c": 6.421, "beta": 99.31}, "sites": [["Pb", "4e", 0, 0.0904, 0.25], ["Ga", "8f", 0.089, 0.4293, 0.2609], ["Cl", "8f", 0.1183, 0.0747, 0.6566], ["Cl", "8f", 0.164, 0.4245, 0.6121], ["Cl", "8f", 0.1469, 0.2851, 0.1205]], "relaxed_in": "r²SCAN+rVV10", "starting_structure": "a calculated one from the Alexandria database"}, "ground_state": {"method": "r²SCAN+rVV10", "program": "dft", "energy_above_hull_meV_per_atom": 87, "magnetic_order": "none"}, "notes_on_the_results": {"notes": ["By Löwdin's projections, Cl1's p orbital along the axis of Vzz holds 1.94 electrons, and the two across it 1.77 each on average; Cl2's p orbital along the axis of Vzz holds 1.92 electrons, and the two across it 1.67 each on average; Cl3's p orbital along the axis of Vzz holds 1.60 electrons, and the two across it 1.88 each on average. These counts move charge from anions to cations, so they compare only between sites with like neighbours, and to about 0.03 electron. In our tests such counts followed large changes of a gradient, but not always those of about 10%.", "Where the asymmetry is near 1, Vzz's sign and axis say little."]}, "run_times": {"this_property": ["r²SCAN+rVV10 single point with electric field gradients (18 atoms, 75 k-points): 15 s on 16 vCPUs (Intel Xeon).", "r²SCAN+rVV10 single point (18 atoms, 75 k-points): 35 s on 16 vCPUs (Intel Xeon).", "Together these used 13 vCPU-minutes."]}}